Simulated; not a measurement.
{"formula": "Cu2MnSnS4", "space_group": "I-42m", "property": "surface energy and band edges", "of": {"face": "(1 1 0)", "terminations": ["Cu2S2, with MnSnS2 at 1.94 Å beneath it as cut", "MnSnS2, with Cu2S2 at 1.94 Å beneath it as cut"]}, "method": {"name": "r²SCAN on a slab, with HSE06 for the band edges that are marked so", "program": "dft"}, "notes": ["The cut breaks 4.8 Cu–S (2.30 Å), 2.4 Mn–S (2.41 Å) and 2.4 Sn–S (2.44 Å) bonds per nm², for the two new faces together.", "The slab's two sides differ, so its energy and stress are their means, and any pair of numbers is in the order of the terminations.", "The slab is bare and stoichiometric. A learned potential (PET-OMat) chose its cut and starting positions, from which r²SCAN relaxed it, with its middle held.", "The values leave out spin–orbit coupling.", "The remaining notes are on the crystal's structure and ground state.", "r²SCAN can choose the wrong magnetic order, or give one to a crystal that really has none."], "caution": "Some of these results are doubtful; see the notes after them.", "structure": {"cell": {"a": 5.485, "c": 10.806}, "sites": [["Cu", "4d", 0, 0.5, 0.25], ["Mn", "2a", 0, 0, 0], ["Sn", "2b", 0, 0, 0.5], ["S", "8i", 0.2482, 0.2482, 0.1349]], "relaxed_in": "r²SCAN", "starting_structure": "a calculated one from the Materials Project", "slab": {"atoms": 80, "thickness_A": 19.4, "surface_cell": {"a": 6.65, "b": 12.83, "gamma": 79.2}}}, "values": {"mean_surface_energy_J_per_m2": null, "ionisation_energy_eV": null, "electron_affinity_eV": null}, "ground_state": {"method": "r²SCAN", "program": "dft", "energy_above_hull_meV_per_atom": 8, "magnetic_order": "antiferromagnetic"}, "notes_on_the_results": {"notes": ["The slab, or the cell that it's set against, may not have kept the crystal's state of spins and orbitals, since the slab has under a quarter of that cell's gap. So its figures are unreliable, and none is given as a value.", "The remaining notes are on the crystal's structure and ground state.", "Without a U, the gap in r²SCAN of a compound with moments on an open d shell can be several times too narrow."], "on_the_method": {"known_error": "None applies, since it gives no value."}}, "run_times": {"this_property": ["The learned potential PET-OMat, first guess at the structure, which DFT may not use (16 atoms): 15 s on 4 vCPUs (Intel Xeon).", "The learned potential PET-OMat, screening and relaxations of candidate slabs, 5 runs: from 60 s (at most 96 atoms, 1 face) to 6.4 min (at most 96 atoms, 12 faces) on 16 vCPUs (AMD EPYC), summing to 12 min.", "r²SCAN relaxation in a fixed cell, 10 runs (spin-polarised, cell with vacuum): from 69 s (32 atoms, 15 k-points, 4 steps) to 17 min (64 atoms, 16 k-points, 12 steps) on 16 vCPUs (AMD EPYC), summing to 56 min.", "r²SCAN relaxation in a fixed cell (80 atoms, 18 k-points, spin-polarised, cell with vacuum, 6 steps): 5.9 min on 32 vCPUs (AMD EPYC).", "r²SCAN single point, 28 runs (spin-polarised): from 23 s (16 atoms, 99 k-points) to 16 min (80 atoms, 45 k-points, cell with vacuum) on 16 vCPUs (AMD EPYC), summing to 2.1 h.", "r²SCAN single point, 3 runs (spin-polarised, cell with vacuum): from 4.5 min to 22 min (both of those: 80 atoms, 45 k-points) on 32 vCPUs (AMD EPYC), summing to 32 min.", "r²SCAN single point with band energies, 3 runs (spin-polarised): from 14 s (16 atoms, 64 k-points, bands at 1 k-point) to 22 min (96 atoms, 30 k-points, bands at 14 k-points, cell with vacuum) on 16 vCPUs (AMD EPYC), summing to 25 min.", "r²SCAN single point with band energies (16 atoms, 24 k-points, bands at 1 k-point, spin-polarised): 22 s on 4 vCPUs (AMD EPYC).", "HSE06 single point (16 atoms, 24 k-points, spin-polarised): 44 s on 16 vCPUs (AMD EPYC).", "HSE06 single point (32 atoms, 6 k-points, spin-polarised, cell with vacuum): 41 min on 16 vCPUs (AMD EPYC).", "HSE06 single point, 2 runs (48 atoms, 8 k-points, spin-polarised, cell with vacuum): 1.9 to 2.7 h each on 32 vCPUs (AMD EPYC).", "HSE06 single point, unfinished (64 atoms, 4 k-points, spin-polarised, cell with vacuum): 7.5 h on 32 vCPUs (AMD EPYC).", "Together these used 476 vCPU-hours.", "These runs were for 6 cuts of its faces together."]}}